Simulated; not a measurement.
{"formula": "HfS1.487O0.513", "space_group": "P-3m1", "property": "random alloy", "of": {"alloy": "Hf(S1-xOx)2", "x": 0.256}, "method": {"name": "r²SCAN+rVV10 on a special quasirandom cell of 117 atoms, at 0 K and without the entropy of mixing; the gap is HSE06's without spin–orbit coupling, self-consistent on one k-point, plus what a dense mesh adds in the end members, and with degenerate band edges averaged", "program": "The DFT code, and icet 4.0 for the arrangement", "known_error": "In our tests on 150 semiconductors to which it gave 1 to 4 eV, HSE06 missed the measured gap by 0.3 eV on average, and was up to about 1 eV too narrow in ionic ones."}, "notes": ["The distances are means over each shared site's 3 nearest atoms.", "The formation energy is relative to hcp Hf, O₂ molecules and orthorhombic S₈.", "Coordinates of k are in the reciprocal axes of the conventional cell."], "values": {"band_gap_eV": 2.44, "band_gap_with_spin_orbit_eV": 2.43, "gap_type": null, "bowing_at_this_x_eV": null, "end_members_gaps_in_this_structure_eV": {"HfS2": 1.86, "HfO2": 6.13}, "mixing_energy_meV_per_atom": 20.5, "interaction_parameter_eV_per_shared_site": 0.161, "formation_energy_eV_per_atom": -2.231, "density_g_per_cm3": 6.12, "volume_Å3_per_atom": 21.18, "volume_above_vegards_law_percent": 6.5, "mean_nearest_neighbour_distances_Å": {"Hf–S": 2.54, "Hf–O": 2.1}}, "structure": {"cell": {"a": 3.512, "c": 5.951}, "sites": [["Hf", "1a", 0, 0, 0], [{"S": 0.744, "O": 0.256}, "2d", "1/3", "2/3", 0.2198]], "relaxed_in": "r²SCAN+rVV10", "starting_structure": "one between the relaxed HfS2 and HfO2, both begun in the structure of HfS2, which is a calculated one from the Materials Project"}, "ground_state": {"method": "r²SCAN+rVV10", "program": "dft", "energy_above_hull_meV_per_atom": 113}, "notes_on_the_results": {"notes": ["The conduction bottom has only 32% of its weight at L, unlike an end member's, so the gap counts as neither direct nor indirect. It may be narrower in a larger cell.", "The bowing has no value, since a band edge is unlike the end members'. Taken as they stand, the gaps would give 3.54 eV.", "That figure is of the gap from near k = (0.07, 0.02, 0) to L, which is 1.86 eV in HfS2 and 6.75 in HfO2.", "Among measured and predicted phases the hull is of HfOS (P2_13) and HfS2 (P-3m1), and lies 92 meV per atom below the end members in this structure, from which the mixing energy is taken.", "The structure is the supercell's average, in HfS2's symmetry, and the atoms lie up to 0.67 Å from its sites. A learned potential took the relaxation's first steps, and DFT finished it."]}, "run_times": {"this_property": ["r²SCAN+rVV10 single point, 2 runs (3 atoms): 5 s (144 k-points) and 11 s (196 k-points, spin-polarised) on 4 vCPUs.", "r²SCAN+rVV10 relaxation, 2 runs (3 atoms): 4 s (196 k-points, 6 steps) and 17 s (700 k-points, 5 steps) on 4 vCPUs.", "r²SCAN+rVV10 single point with band energies, 3 runs (3 atoms, 196 k-points): from 5 s (bands at 70 k-points) to 6 s (bands at 119 k-points) on 4 vCPUs (AMD EPYC), summing to 16 s.", "r²SCAN+rVV10+SOC single point with band energies (3 atoms, 144 k-points, bands at 11 k-points): 6 s on 4 vCPUs (AMD EPYC).", "The learned potential PET-MAD, first guess at the structure, which DFT may not use (3 atoms): 12 s on 4 vCPUs (Intel Xeon).", "r²SCAN+rVV10 single point, 4 runs (3 atoms): from 5 s (240 k-points, spin-polarised) to 9 s (312 k-points) on 4 vCPUs (AMD EPYC), summing to 27 s.", "r²SCAN+rVV10 relaxation, 4 runs (3 atoms): from 7 s (972 k-points, 2 steps) to 9 s (144 k-points, 6 steps) on 4 vCPUs (AMD EPYC), summing to 32 s.", "r²SCAN+rVV10 relaxation (117 atoms, 2×2×2 k-mesh, 7 steps): 4.0 min on 16 vCPUs (AMD EPYC).", "r²SCAN+rVV10 single point with band energies, 5 runs (3 atoms): from 5 s (39 k-points, bands at 10 k-points) to 9 s (240 k-points, bands at 194 k-points) on 4 vCPUs (AMD EPYC), summing to 32 s.", "r²SCAN+rVV10 single point with band energies (117 atoms, 1 k-point, bands at 25 k-points): 3.8 min on 16 vCPUs (AMD EPYC).", "The learned potential PET-MAD, relaxations of the shaken end members, with the choice of their supercell (117 atoms): 54 s on 4 vCPUs (AMD EPYC).", "HSE06 single point with band energies, 4 runs (3 atoms, bands at 10 k-points): from 7 s (144 k-points) to 17 s (39 k-points) on 16 vCPUs (AMD EPYC), summing to 52 s.", "icet and the learned potential PET-MAD, search for a special quasirandom structure, and its relaxation to start DFT from (117 atoms): 5.2 min on 4 vCPUs (AMD EPYC).", "r²SCAN+rVV10+SOC single point with band energies, 2 runs (3 atoms, 39 k-points, bands at 10 k-points): 8 to 10 s each on 4 vCPUs (AMD EPYC).", "HSE06 single point with unfolded bands (117 atoms, 1 k-point, bands at 7 k-points): 2.7 h on 32 vCPUs (AMD EPYC).", "Together these used 89 vCPU-hours.", "Of these, the runs added for a random alloy's supercell (methods run: r²SCAN+rVV10, a learned potential, HSE06, r²SCAN+rVV10+SOC) used 89 vCPU-hours.", "A calculation may also rest on runs that weren't added for it.", "Its runs, timed or not, include those on its pure end members."]}}